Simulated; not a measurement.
{"formula": "Cr2Rh3", "space_group": "I4/mmm", "property": "magnetic ground state among collinear orders", "method": {"name": "r²SCAN", "program": "dft", "known_error": "On metals of V to Ni other than oxides and halides in our tests, it told rightly whether a magnet has a net moment or is an antiferromagnet in 82 of 96, made strong magnets' net moments 14% too large on average, and gave moments to 13 of 22 that have no magnetic order. Its competing phases and elements may have used any of our builds. Put on one zero, their energies agreed within 0.13 meV per atom in nine of ten, but about one magnetic run in fifty ended in another state."}, "notes": ["The moments are spins alone, and a site's is that within a sphere whose radius is about 0.4 of its atom's shortest bond.", "A label such as Rh1 counts that element's sites, in the structure's order.", "r²SCAN puts the magnetic metals Cr, Fe and Co too low in energy beside many of their compounds, so one that has been made can seem unstable, most of all where that element is among its competing phases.", "Plain r²SCAN's moments in the antiferromagnetic metals that we tested were about right where the measured ones are large, but 1 to 2 μB too high where those are about 2 μB or less. Plain r²SCAN also gives moments, small or large, to many metals that have no magnetic order.", "r²SCAN's large moments on Cr made several metals' volumes over 5% too large in our tests."], "caution": "Some of these results are doubtful; see the notes after them.", "structure": {"cell": {"a": 2.695, "c": 18.638}, "sites": [["Cr", "4e", 0, 0, 0.4008], ["Rh", "2a", 0, 0, 0], ["Rh", "4e", 0, 0, 0.1976]], "relaxed_in": "r²SCAN", "starting_structure": "a calculated one from the Alexandria database"}, "values": {"magnetic_order": "antiferromagnetic", "kind_of_order_is_decided_in_this_method": true, "net_moment_μB_per_formula_unit": 0.0, "site_moments_μB": {"Cr": [2.74, -2.74], "Rh1": [0.03, -0.03], "Rh2": [0.05, -0.05]}, "list_of_orders": [{"order": "the ground state's order (spins opposed in all of the Cr–Cr pairs at 2.69 Å, none at 3.70 Å and half at 5.94 Å)", "energy_meV_per_magnetic_atom": -292}, {"order": "spins opposed in all of the Cr–Cr pairs at 2.69 Å, all at 3.70 Å and half at 5.94 Å", "energy_meV_per_magnetic_atom": -252}, {"order": "spins opposed in half of the Cr–Cr pairs at 2.69 Å, all at 3.70 Å and half at 5.94 Å", "energy_meV_per_magnetic_atom": -198}, {"order": "spins opposed in none of the Cr–Cr pairs at 2.69 Å, all at 3.70 Å and all at 5.94 Å", "energy_meV_per_magnetic_atom": -23}, {"order": "parallel spins", "energy_meV_per_magnetic_atom": 0}]}, "ground_state": {"method": "r²SCAN", "program": "dft", "energy_above_hull_meV_per_atom": 30}, "notes_on_the_results": {"notes": ["By their coarse meshes of k-points, the list's energies can be several meV off.", "Spins are opposed in all of the Cr–Cr pairs at 2.69 Å and in none at 3.70 Å. The spins form alternating (110) layers, 1.9 Å apart.", "This is the lowest state found from 17 collinear starts. The list's distances and energies, per Cr, are from rougher runs with fewer k-points, on one structure close to the final one. With the two compared states relaxed and with the full k-points, this state lies 235 meV per Cr below parallel spins. The list leaves out further states, from +17.5 up."]}}